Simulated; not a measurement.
{"formula": "TlIn2PuI6", "space_group": "R3", "property": "relaxed structure and formation energy", "method": {"name": "r²SCAN+U (U = 1 eV on Pu)", "program": "dft", "known_error": "On 18 oxides and halides of Np and Pu in our tests, each left out of the fit of its elements' energies, it missed measured formation enthalpies by 0.04 eV per atom on average, but, partly against estimated enthalpies, it put some halides 0.05 to 0.27 too low."}, "notes": ["A learned potential took the relaxation's first steps, and DFT finished it. No distortion of lower symmetry was looked for, except any that an order of spins or orbitals brings, so the crystal may be unstable against one.", "The values with spin–orbit coupling rest on a further run, with no atom moved and the spins started along c. All the others leave it out.", "The hull is built from a list of measured and predicted phases of these elements, in the same method. Most of those were relaxed by a learned potential and then loosely by DFT, which in a few left the potential's cell as it was.", "The energies of the metals with a U, and of O₂, F₂ and Cl₂, each have a shift that is fitted to measured formation enthalpies.", "The density takes Pu's mass number as 244.", "A label such as In1 counts that element's sites, in the structure's order.", "Our list of phases has no other structure of this formula, so none was compared.", "The moments on plutonium are the spins alone, without the orbital moment, which opposes the spin and is usually as large or larger. The real moments on plutonium, and their order, may be quite different, or they may vanish. With five 5f electrons plutonium's real moment is about 1 μB at most, and with six it is zero, so a larger spin here doesn't mean a larger real moment.", "Plutonium has no stable isotope, so this crystal is radioactive.", "The formation energy isn't corrected for spin–orbit coupling.", "In our tests on NpO₂ and PuO₂, the gap in r²SCAN+U was 0.9 to 1.4 eV too narrow (against the measured gaps in McCleskey et al., J. Appl. Phys. 113, 013515, 2013).", "r²SCAN+U can choose the wrong magnetic order, or give one to a crystal that really has none."], "caution": "Some of these results are doubtful; see the notes after them.", "structure": {"cell": {"a": 8.63, "c": 22.21}, "sites": [["Tl", "3a", 0, 0, 0], ["In", "3a", 0, 0, 0.1954], ["In", "3a", 0, 0, 0.707], ["Pu", "3a", 0, 0, 0.5092], ["I", "9b", 0.0025, 0.7175, 0.5976], ["I", "9b", 0.0564, 0.3448, 0.0999]], "relaxed_in": "r²SCAN+U (U = 1 eV on Pu)", "before_relaxation": {"source": "a calculated one from the Alexandria database", "space_group": "R3", "cell": {"a": 8.571, "c": 22.726}, "sites": [["Tl", "3a", 0, 0, 0], ["In", "3a", 0, 0, 0.1932], ["In", "3a", 0, 0, 0.7037], ["Pu", "3a", 0, 0, 0.5088], ["I", "9b", 0.0004, 0.7157, 0.5952], ["I", "9b", 0.053, 0.3471, 0.1004]]}}, "values": {"formation_energy_eV_per_atom": -0.938, "energy_above_hull_meV_per_atom": 28, "band_gap_eV": 1.1, "gap_is_direct": false, "least_direct_gap_eV": 1.14, "density_g_per_cm3": 5.01, "volume_Å3_per_atom": 47.75, "magnetic_order": "ferromagnetic", "kind_of_order_is_decided_in_this_method": false, "net_moment_μB_per_formula_unit": 5.0, "band_gap_with_spin_orbit_eV": 1.25, "dimensions_of_bonding": 3, "is_polar": true, "nearest_neighbours_Å": {"Pu–I": 3.1, "In–I": 3.45, "Tl–I": 3.46}, "neighbours": {"Tl": "6 I (3 at 3.46 and 3 at 3.54 Å) [TlI₆ octahedron, angles 85 to 102°]", "In1": "6 I at 3.48 Å [InI₆ octahedron, angles 76 to 102°]", "In2": "6 I (3 at 3.45 and 3 at 3.57 Å) [InI₆ octahedron, angles 76 to 107°]", "Pu": "6 I (3 at 3.10 and 3 at 3.14 Å) [PuI₆ octahedron, angles 85 to 95°]", "I1": "1 Pu at 3.14 Å, 2 In at 3.45 and 3.48 Å and 1 Tl at 3.46 Å", "I2": "1 Pu at 3.10 Å, 2 In at 3.48 and 3.57 Å and 1 Tl at 3.54 Å"}, "lowest_mixture_of_other_formulas": [{"formula": "InI", "space_group": "Cmcm", "share_of_atoms": 0.4, "formation_energy_eV_per_atom": -0.543, "structure_is_from": "the Materials Project"}, {"formula": "Tl3PuI6", "space_group": "P2_1/c", "share_of_atoms": 0.333, "formation_energy_eV_per_atom": -1.055, "structure_is_from": "Alexandria"}, {"formula": "PuI3", "space_group": "R-3", "share_of_atoms": 0.267, "formation_energy_eV_per_atom": -1.49, "structure_is_from": "Alexandria"}], "energy_above_that_mixture_meV_per_atom": 28}, "notes_on_the_results": {"notes": ["Another state ties with parallel spins, which are shown by convention.", "Through its 6 I, Tl shares a face with 1 In, edges with 3 In, and corners with 3 In and 6 Pu. Through its 6 I, In1 shares a face with 1 Tl, edges with 3 Pu, and corners with 3 Tl and 6 In (In–I–In 118 to 133°). Through its 6 I, In2 shares a face with 1 Pu, edges with 3 Tl, and corners with 6 In (In–I–In 118 to 133°) and 3 Pu. Through its 6 I, Pu shares a face with 1 In, edges with 3 In, and corners with 6 Tl and 3 In.", "The formation energy is relative to hcp Tl, tetragonal In, Pu's fitted energy and solid I₂.", "The magnetic order is undecided, since the lowest states are too close to rank with confidence. The spins lie 8.6 Å or more apart and hardly couple, so they would be paramagnetic at all but the lowest temperatures.", "An order of the f orbitals shifts atoms by up to 0.03 Å, which is averaged out in the structure that is given.", "Occupations of the f shells' natural orbitals, out of 1 for each spin, with U = 1 eV on Pu: Pu, majority 1.00 × 4, 0.99, 0.09 × 2 and minority 0.04 × 2, 0.03, 0.01 × 3, 0.00. These 5f orbitals are found without spin–orbit coupling, which would mix them, so the real states are combinations of them.", "The electrons with a U may settle in several states, and this is the lowest that a search found in this cell. The orbitals with a U have less symmetry than the starting structure, and the atoms were free to follow.", "The band gap is indirect, from Γ to the zone-boundary point k = (0, 0.5, 1). Both edges of the gap belong to the majority spin. The least direct gap within one spin lies at Γ. Here k is in the reciprocal axes of the conventional cell."]}, "run_times": {"relaxation_and_ground_state": ["The learned potential PET-OMat, first guess at the structure, which DFT may not use (10 atoms): 11 s on 4 vCPUs (AMD EPYC).", "r²SCAN+U single point, 11 runs (10 atoms, spin-polarised): from 1.8 min (3×3×3 k-mesh, light settings) to 15 min (3×3×3 k-mesh) on 4 vCPUs (Intel Xeon), summing to 38 min.", "r²SCAN+U single point, 7 runs (20 atoms, 12 k-points, spin-polarised, light settings): 18 to 42 s each on 16 vCPUs, summing to 3.8 min.", "r²SCAN+U search for the lowest filling of the orbitals, 3 runs (10 atoms, spin-polarised, light settings): from 49 s to 10 min (both of those: 8 k-points) on 4 vCPUs (Intel Xeon), summing to 17 min.", "r²SCAN+U relaxation, 6 runs (spin-polarised): from 4.2 min (10 atoms, 3×3×3 k-mesh, 3 steps) to 25 min (20 atoms, 60 k-points, 2 steps) on 16 vCPUs (Intel Xeon), summing to 81 min.", "r²SCAN+U single point with band energies, 3 runs (10 atoms, spin-polarised): from 62 s (3×3×3 k-mesh, bands at 17 k-points) to 6.9 min (120 k-points, bands at 120 k-points) on 16 vCPUs (Intel Xeon), summing to 12 min.", "r²SCAN+U+SOC single point with band energies (10 atoms, 3×3×3 k-mesh, bands at 17 k-points): 8.9 min on 16 vCPUs (Intel Xeon).", "r²SCAN+U+SOC single point with band energies (10 atoms, 3×3×3 k-mesh, with a search for the band edges over many further k-points): 25 min on 32 vCPUs (Intel Xeon).", "Together these used 45 vCPU-hours."]}}